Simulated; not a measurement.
{"formula": "La2Ir4SnSi3", "space_group": "P-4m2", "property": "plasma frequency and Fermi velocity", "method": {"name": "r²SCAN", "program": "The DFT code and BoltzTraP2 26.3.1", "known_error": "In our tests on 28 metals, its plasma frequencies missed the measured ones by 13% in the median and were mostly too high, most of all in the magnets Fe and FeSn, at 1.7 and 2.6 times the measured."}, "notes": ["BoltzTraP2 interpolated the bands from 126 irreducible k-points. The sums over the Fermi surface are at 300 K, without spin–orbit coupling. The plasma frequency is Drude's, unscreened. All electrons are taken to have one mean free path λ, which isn't calculated. Correlations that make electrons heavier are left out."], "structure": {"cell": {"a": 4.25, "c": 10.271}, "sites": [["La", "2g", 0, 0.5, 0.2472], ["Ir", "1a", 0, 0, 0], ["Ir", "1b", 0.5, 0.5, 0], ["Ir", "2g", 0, 0.5, 0.6448], ["Sn", "1c", 0.5, 0.5, 0.5], ["Si", "1d", 0, 0, 0.5], ["Si", "2g", 0, 0.5, 0.8778]], "relaxed_in": "r²SCAN", "starting_structure": "a calculated one from the Alexandria database"}, "values": {"plasma_frequency_eV": 3.77, "rms_fermi_velocity_1e5_m_per_s": 4.9, "resistivity_times_mean_free_path_1e-16_ohm_m2": 18.2, "lowest_plasma_frequency_eV": 2.23, "highest_plasma_frequency_eV": 4.34, "resistivity_times_mean_free_path_along_best_axis_1e-16_ohm_m2": 14.2, "resistivity_times_mean_free_path_along_worst_axis_1e-16_ohm_m2": 40.8}, "ground_state": {"method": "r²SCAN", "program": "dft", "energy_above_hull_meV_per_atom": 58, "magnetic_order": "none"}, "notes_on_the_results": {"notes": ["The plasma frequency is 4.34 eV in the ab plane and 2.23 along c, with a root mean square of 3.77. On their own k-mesh, these sums have 0.42 states per eV and atom at the Fermi level.", "The resistivity times λ is 14.2 × 10⁻¹⁶ Ω m² in the ab plane and 40.8 along c, with a harmonic mean of 18.2."]}, "run_times": {"this_property": ["r²SCAN single point with band energies (10 atoms, 256 k-points, bands at 50 k-points): 25 s on 4 vCPUs (AMD EPYC).", "r²SCAN single point with band energies, 2 runs (10 atoms, 256 k-points): 14 s (bands at 126 k-points) and 31 s (bands at 320 k-points) on 16 vCPUs (AMD EPYC).", "BoltzTraP2, band interpolation and Boltzmann transport, 2 runs (10 atoms, 7 bands): 3 s (50 irreducible k-points) and 4 s (126 irreducible k-points) on 4 vCPUs (AMD EPYC).", "Together these used 14 vCPU-minutes."]}}